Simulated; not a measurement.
{"formula": "CaZrO3", "space_group": "Pm-3m", "property": "relaxed structure and ground state", "method": {"name": "MS2", "program": "VASP 6.6.1", "in_general": "The crystal is relaxed with density functional theory in VASP, a plane-wave PAW code, using MS2, a meta-GGA functional, with spin. DFT starts from a learned potential's guess (PET-MAD or PET-OMat) where that lies near the starting structure, and from the starting structure too where the guess goes far. A few collinear magnetic orders are tried wherever a moment survives, and the relaxation keeps the starting symmetry unless such an order lowers it. All this is at 0 K, for perfectly ordered crystals, without zero-point energy, spin–orbit coupling, a Hubbard U or long-range dispersion forces. VASP gives the energies, forces and stresses, and our own optimiser moves the atoms and the cell, with the stress corrected for the finite cutoff. In our tests, runs on one structure settled in states up to 0.17 eV per atom apart, and volumes were up to 8% too small."}, "structure": {"cell": {"a": 4.111}, "sites": [["Ca", "1a", 0, 0, 0], ["Zr", "1b", 0.5, 0.5, 0.5], ["O", "3c", 0, 0.5, 0.5]], "relaxed_in": "MS2", "starting_structure": "a calculated one from the Materials Project", "before_relaxation": {"space_group": "Pm-3m", "cell": {"a": 4.137}, "sites": [["Ca", "1a", 0, 0, 0], ["Zr", "1b", 0.5, 0.5, 0.5], ["O", "3c", 0, 0.5, 0.5]]}}, "values": {"volume_Å3_per_atom": 13.9, "density_g_per_cm3": 4.29, "formation_energy_eV_per_atom": -3.216, "band_gap_eV": 3.67, "least_direct_gap_eV": 4.06, "magnetic_order": "none"}, "notes_on_the_results": {"notes": ["Relaxed CaZrO₃: space group Pm-3m, 5 atoms in the primitive cell, 13.90 Å³ per atom, 4.29 g/cm³", "Neighbours: Ca has 12 O at 2.91 Å [CaO₁₂ cuboctahedron]. Zr has 6 O at 2.06 Å [ZrO₆ octahedron]. O has 2 Zr at 2.06 Å (180° apart) and 4 Ca at 2.91 Å. The shortest Ca–Zr distance is 3.56 Å.", "Formation energy: −3.216 eV per atom, from fcc Ca (space group Fm-3m), hcp Zr (space group P6_3/mmc) and O₂ molecules.", "Magnetism: no moments survive from a start with parallel spins.", "Band gap (MS2): 3.67 eV, indirect, from R to Γ. The least direct gap is 4.06 eV, at Γ."], "on_the_method": {"caveats": ["At room temperature the crystal is orthorhombic, so a measurement may be of that form and not of this one."]}}, "run_times": {"this_calculation": ["The learned potential PET-MAD, first guess at the structure, which DFT may not use (5 atoms): 21 s on 4 vCPUs (AMD EPYC).", "VASP, MS2 single point, 2 runs (5 atoms): 34 s (250 k-points) and 81 s (5×5×5 k-mesh, spin-polarised, light settings) on 4 vCPUs (AMD EPYC).", "The learned potential PET-OMat, finite-difference Hessian to precondition DFT's relaxation (5 atoms): 16 s on 4 vCPUs (AMD EPYC).", "VASP, MS2 relaxation (5 atoms, 5×5×5 k-mesh, 3 steps): 76 s on 4 vCPUs (AMD EPYC).", "VASP, MS2 single point with band energies (5 atoms, 128 k-points, bands at 52 k-points): 94 s on 4 vCPUs (AMD EPYC).", "Together these used 21 vCPU-minutes."]}}